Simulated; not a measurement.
{"material": "amorphous Si₀.₇Zr₀.₃O₁.₄₅N₀.₃₆ on InP", "family": "amorphous insulators on silicon, germanium and other cubic channels", "design": {"channel": "InP", "host": "Si", "guest": "Zr", "share": 0.3, "nitrogen": 0.2}, "what": "one periodic stack of amorphous Si₀.₇Zr₀.₃O₁.₄₅N₀.₃₆ and InP(001), with two interfaces", "formula": "In48Zr17N22O91P40Si39", "method": "A stack is periodic, with two abrupt interfaces on InP(001), and has no native oxide, interlayer, hydrogen or fixed charge. Both of the channel's faces end in In. The insulator has just enough extra anions to take the electrons of the faces' cut bonds. The insulator was melted and quenched between the faces by the learned potential PET-MAD, with every mass set to 25 u, under restraints that keep the channel whole, its back bonds free of anions, the anions apart and the film unpolarised. Then r²SCAN relaxed it for up to about eight steps at one k-point, with the channel's inner planes held, and lined up the two sides by the potentials at their atoms. The insulator's edges are medians over 6 cells of the glass alone, which PET-MAD quenched and r²SCAN relaxed. They are from PBE0 with 1/ε∞ of exact exchange, in one snapshot of PET-MAD's zero-point and 300 K vibrations. The channel's edges are HSE06's at r²SCAN's lattice, with the valence edge raised as spin–orbit coupling raises r²SCAN's. The code is our DFT code, but for the channel's lattice and spin–orbit shift and the glass's ε∞, which are VASP's.", "check_against_measurements": {"summary": "This method failed its check, against internal photoemission from one group on 12 channels and photoemission from seven groups on silicon. Between channels, a change in the insulator's conduction edge over the channel's valence edge was 0.68 eV off (root mean square), where 0.5 was allowed and predicting no change gives 0.70. A change of insulator was 0.69 eV off for electrons, against 0.64, and 0.87 for holes, against 0.92. Without silica, both were about twice as far off as predicting no change. Against internal photoemission, the conduction edges of insulators other than silica lay 0.5 eV too low on silicon, on average, and 0.5 eV too high on germanium. Barriers for holes were 0.7 eV too high on average, and Al₂O₃'s and HfO₂'s on silicon 0.9 to 2.3 eV too high. Nine of the alloy channels weren't compared, SiGe among them. The channel's gap, which the barrier for electrons subtracts, is unchecked, as are the density, the permittivity and the bonds.", "properties": {}}, "caveats": ["The potential feels no long-range field, and it sets where the ions near the interface end up, and so the interface's dipole. Melting eight pairs again in r²SCAN moved their mean barriers by up to 0.7 eV, and the standard errors leave that out.", "A stack has a gap if r²SCAN gives it over 0.3 eV at its one k-point. The others are averaged in, and the mean is unsound if they are the majority.", "By our own rule, a cell is partly crystallised if its cations' strongest Bragg peak is over half a perfect crystal's. Glassy ones have 0.15 to 0.4 of it, and some lie between.", "The hybrid's gaps of these glasses can miss those of real films by about 2 eV either way. Silica's is 9.9 eV against a measured 8.9 (Afanas'ev and Stesmans, 2000)."], "this_stack": {"electron_barrier_ev": 2.677, "hole_barrier_ev": 2.481, "r2scan_gap_at_one_k_point_ev": 1.481}, "mean_of_all_stacks": {"electron_barrier_ev": 3.283, "hole_barrier_ev": 1.877, "percent_with_a_gap": 70.0}, "partly_crystallised": false, "strongest_bragg_peak_of_the_cations": 0.173, "mean_atom_of_the_channel_faces": {"bonds_to_insulator_anions": 2.25, "bonds_to_insulator_cations": 0.062, "bonds_along_the_face": 0.0, "share_with_under_four_bonds": 0.125}, "largest_force_left_ev_angstrom": 0.117, "quench_ps": 13.8, "structure_from_learned_potential": {"lattice_angstrom": [[11.81, 0.0, 0.0], [0.0, 11.81, 0.0], [0.0, 0.0, 33.354]], "sites_fractional": [["In", 0.9619, 0.9773, 0.4454], ["In", 0.2528, 0.2589, 0.4447], ["In", 0.0143, 0.4893, 0.4391], ["In", 0.2268, 0.7412, 0.435], ["In", 0.4735, 0.9582, 0.449], ["In", 0.7824, 0.2995, 0.4569], ["In", 0.4753, 0.4976, 0.4317], ["In", 0.74, 0.7312, 0.4371], ["P", 0.1265, 0.3618, 0.3942], ["P", 0.3758, 0.1168, 0.4041], ["P", 0.1047, 0.8788, 0.3962], ["P", 0.3648, 0.6317, 0.3905], ["P", 0.6264, 0.3699, 0.4047], ["P", 0.8608, 0.1357, 0.4074], ["P", 0.6185, 0.8694, 0.3971], ["P", 0.8833, 0.6196, 0.3961], ["In", 0.991, 0.2399, 0.3549], ["In", 0.2468, 0.9995, 0.3559], ["In", 0.9958, 0.7477, 0.3516], ["In", 0.2441, 0.4935, 0.3516], ["In", 0.4971, 0.2429, 0.3566], ["In", 0.7462, 0.0005, 0.3563], ["In", 0.5007, 0.752, 0.3511], ["In", 0.7487, 0.4976, 0.355], ["P", 0.125, 0.125, 0.3098], ["P", 0.375, 0.375, 0.3098], ["P", 0.125, 0.625, 0.3098], ["P", 0.375, 0.875, 0.3098], ["P", 0.625, 0.125, 0.3098], ["P", 0.875, 0.375, 0.3098], ["P", 0.625, 0.625, 0.3098], ["P", 0.875, 0.875, 0.3098], ["In", 0.0, 0.0, 0.2656], ["In", 0.25, 0.25, 0.2656], ["In", 0.0, 0.5, 0.2656], ["In", 0.25, 0.75, 0.2656], ["In", 0.5, 0.0, 0.2656], ["In", 0.75, 0.25, 0.2656], ["In", 0.5, 0.5, 0.2656], ["In", 0.75, 0.75, 0.2656], ["P", 0.125, 0.375, 0.2213], ["P", 0.375, 0.125, 0.2213], ["P", 0.125, 0.875, 0.2213], ["P", 0.375, 0.625, 0.2213], ["P", 0.625, 0.375, 0.2213], ["P", 0.875, 0.125, 0.2213], ["P", 0.625, 0.875, 0.2213], ["P", 0.875, 0.625, 0.2213], ["In", 0.0, 0.25, 0.177], ["In", 0.25, 0.0, 0.177], ["In", 0.0, 0.75, 0.177], ["In", 0.25, 0.5, 0.177], ["In", 0.5, 0.25, 0.177], ["In", 0.75, 0.0, 0.177], ["In", 0.5, 0.75, 0.177], ["In", 0.75, 0.5, 0.177], ["P", 0.125, 0.125, 0.1328], ["P", 0.375, 0.375, 0.1328], ["P", 0.125, 0.625, 0.1328], ["P", 0.375, 0.875, 0.1328], ["P", 0.625, 0.125, 0.1328], ["P", 0.875, 0.375, 0.1328], ["P", 0.625, 0.625, 0.1328], ["P", 0.875, 0.875, 0.1328], ["In", 0.9981, 0.0011, 0.0879], ["In", 0.2511, 0.2523, 0.0895], ["In", 0.9933, 0.5056, 0.0894], ["In", 0.2518, 0.7519, 0.0867], ["In", 0.5032, 0.9971, 0.088], ["In", 0.7552, 0.2477, 0.0879], ["In", 0.4975, 0.5022, 0.0876], ["In", 0.7481, 0.7552, 0.0881], ["P", 0.1228, 0.3829, 0.0474], ["P", 0.3907, 0.141, 0.0469], ["P", 0.1298, 0.8867, 0.044], ["P", 0.3766, 0.6256, 0.0403], ["P", 0.6339, 0.3809, 0.0459], ["P", 0.8838, 0.13, 0.0387], ["P", 0.6283, 0.8764, 0.0419], ["P", 0.8784, 0.6362, 0.043], ["In", 0.0506, 0.2315, 0.0007], ["In", 0.2713, 0.0147, 0.0048], ["In", 0.0183, 0.7473, 0.0004], ["In", 0.2308, 0.5138, 0.9992], ["In", 0.527, 0.2531, 0.999], ["In", 0.7381, 0.0238, 0.9965], ["In", 0.5197, 0.735, 0.9953], ["In", 0.7499, 0.5099, 0.0009], ["Si", 0.3899, 0.1151, 0.5283], ["Si", 0.1596, 0.1146, 0.7753], ["Zr", 0.3062, 0.2533, 0.9249], ["N", 0.1563, 0.1397, 0.8827], ["N", 0.1962, 0.9468, 0.9152], ["O", 0.3582, 0.8849, 0.9761], ["Si", 0.1059, 0.8975, 0.5178], ["O", 0.2626, 0.8394, 0.7101], ["O", 0.9051, 0.6549, 0.5074], ["O", 0.6549, 0.7303, 0.707], ["O", 0.4413, 0.3288, 0.9489], ["N", 0.653, 0.5557, 0.8103], ["O", 0.3095, 0.6629, 0.6681], ["Si", 0.9581, 0.7211, 0.6367], ["Si", 0.4036, 0.6443, 0.8801], ["O", 0.1306, 0.1744, 0.731], ["Si", 0.4883, 0.1832, 0.7614], ["Si", 0.8334, 0.4469, 0.6978], ["O", 0.9716, 0.9891, 0.6813], ["Si", 0.1688, 0.8012, 0.5924], ["Si", 0.3138, 0.7987, 0.667], ["N", 0.1545, 0.7609, 0.7875], ["O", 0.4448, 0.2932, 0.7879], ["Zr", 0.6836, 0.5813, 0.7538], ["O", 0.1688, 0.8003, 0.4905], ["O", 0.716, 0.2633, 0.5218], ["Si", 0.6508, 0.0492, 0.6229], ["O", 0.3351, 0.4321, 0.4625], ["O", 0.6923, 0.2431, 0.8594], ["N", 0.4862, 0.0712, 0.7971], ["Zr", 0.5615, 0.467, 0.9251], ["O", 0.8172, 0.4978, 0.5497], ["O", 0.2173, 0.078, 0.648], ["Zr", 0.4086, 0.3971, 0.8358], ["Si", 0.6506, 0.8932, 0.9211], ["O", 0.7817, 0.1245, 0.924], ["O", 0.5511, 0.0846, 0.6539], ["O", 0.7613, 0.8198, 0.5407], ["O", 0.3774, 0.9929, 0.5068], ["Zr", 0.7332, 0.3288, 0.5818], ["O", 0.117, 0.573, 0.7395], ["O", 0.5928, 0.7193, 0.6164], ["O", 0.1739, 0.4844, 0.6716], ["O", 0.3463, 0.0071, 0.8576], ["Zr", 0.8866, 0.8021, 0.8987], ["Zr", 0.6303, 0.1861, 0.9101], ["Si", 0.8679, 0.7578, 0.7983], ["N", 0.3071, 0.4848, 0.6089], ["N", 0.9724, 0.4407, 0.6853], ["Si", 0.0568, 0.2075, 0.8505], ["O", 0.2827, 0.3853, 0.8793], ["O", 0.9512, 0.8674, 0.8041], ["O", 0.1807, 0.5926, 0.8962], ["O", 0.7564, 0.5311, 0.669], ["O", 0.7758, 0.923, 0.7163], ["Si", 0.9151, 0.5063, 0.5869], ["O", 0.3816, 0.5522, 0.919], ["Si", 0.9957, 0.4545, 0.8437], ["Si", 0.8633, 0.5231, 0.9194], ["Si", 0.203, 0.5355, 0.5763], ["N", 0.8802, 0.4362, 0.4755], ["Si", 0.8942, 0.0862, 0.9015], ["N", 0.2161, 0.4039, 0.9506], ["N", 0.8291, 0.863, 0.4727], ["O", 0.3429, 0.6372, 0.5], ["Zr", 0.7178, 0.6856, 0.6524], ["O", 0.5437, 0.8279, 0.9418], ["O", 0.3647, 0.8736, 0.7785], ["O", 0.9351, 0.185, 0.8708], ["O", 0.9475, 0.6717, 0.7731], ["Si", 0.3852, 0.1202, 0.8297], ["O", 0.3392, 0.2202, 0.5004], ["Si", 0.0754, 0.8382, 0.8232], ["O", 0.8253, 0.502, 0.7419], ["Si", 0.4707, 0.1729, 0.6775], ["O", 0.5708, 0.9081, 0.7476], ["Si", 0.6594, 0.1419, 0.5388], ["Zr", 0.6483, 0.7157, 0.8395], ["O", 0.4353, 0.8421, 0.6502], ["O", 0.9683, 0.4977, 0.889], ["O", 0.5791, 0.0012, 0.903], ["O", 0.8747, 0.4233, 0.8247], ["O", 0.5967, 0.4102, 0.5979], ["O", 0.4066, 0.2173, 0.8631], ["Si", 0.066, 0.5448, 0.6961], ["N", 0.7383, 0.7648, 0.7769], ["O", 0.145, 0.9516, 0.8329], ["O", 0.7415, 0.4936, 0.8961], ["O", 0.5919, 0.8825, 0.4889], ["O", 0.857, 0.6565, 0.9288], ["Si", 0.2666, 0.1652, 0.6159], ["O", 0.0372, 0.7812, 0.6048], ["N", 0.2238, 0.4617, 0.5328], ["O", 0.0747, 0.0075, 0.4914], ["Si", 0.2527, 0.4862, 0.9119], ["O", 0.6076, 0.1186, 0.9736], ["O", 0.729, 0.0416, 0.5167], ["O", 0.0764, 0.3419, 0.8464], ["N", 0.886, 0.3743, 0.6079], ["O", 0.54, 0.6563, 0.8827], ["Zr", 0.4059, 0.9372, 0.9227], ["Si", 0.8194, 0.5449, 0.501], ["Zr", 0.4541, 0.3881, 0.6283], ["O", 0.9851, 0.8475, 0.5338], ["O", 0.2708, 0.1462, 0.8024], ["N", 0.5417, 0.4135, 0.8684], ["O", 0.0542, 0.775, 0.8665], ["O", 0.7079, 0.8189, 0.886], ["N", 0.0622, 0.4989, 0.5903], ["N", 0.6828, 0.1579, 0.5891], ["Si", 0.2991, 0.5326, 0.6575], ["O", 0.3385, 0.7642, 0.8933], ["Si", 0.846, 0.9355, 0.6745], ["N", 0.4148, 0.1461, 0.7204], ["Si", 0.0786, 0.6346, 0.7809], ["Si", 0.4913, 0.9251, 0.7878], ["O", 0.3718, 0.8224, 0.4585], ["N", 0.166, 0.981, 0.7552], ["Zr", 0.1648, 0.7498, 0.9186], ["O", 0.7646, 0.3263, 0.6967], ["Si", 0.5107, 0.8286, 0.6083], ["O", 0.7607, 0.9055, 0.9501], ["Si", 0.2651, 0.5285, 0.4901], ["O", 0.4098, 0.4714, 0.6762], ["O", 0.16, 0.5759, 0.4611], ["O", 0.598, 0.4491, 0.7294], ["Si", 0.1248, 0.0712, 0.9304], ["Si", 0.6346, 0.3261, 0.7144], ["O", 0.7683, 0.0157, 0.6453], ["N", 0.182, 0.1475, 0.9686], ["O", 0.0316, 0.6605, 0.6721], ["O", 0.594, 0.9389, 0.6009], ["N", 0.8514, 0.8014, 0.6542], ["O", 0.8801, 0.6252, 0.6107], ["O", 0.161, 0.668, 0.9735], ["O", 0.5269, 0.1378, 0.5285], ["Si", 0.2113, 0.0081, 0.8695], ["O", 0.8698, 0.4522, 0.9607], ["O", 0.5525, 0.2926, 0.6744], ["Zr", 0.2074, 0.2824, 0.5375], ["O", 0.0738, 0.5444, 0.8174], ["O", 0.2211, 0.84, 0.635], ["O", 0.7062, 0.5983, 0.4806], ["O", 0.4351, 0.8088, 0.569], ["O", 0.0585, 0.1521, 0.8058], ["O", 0.3712, 0.5729, 0.8402], ["O", 0.6494, 0.3308, 0.9428], ["O", 0.0127, 0.8136, 0.9424], ["O", 0.1617, 0.2595, 0.6066], ["O", 0.3831, 0.0998, 0.9346], ["O", 0.837, 0.7131, 0.8434], ["O", 0.1238, 0.2641, 0.49], ["Si", 0.7143, 0.908, 0.5055], ["Si", 0.2401, 0.8591, 0.7597], ["Zr", 0.3357, 0.8098, 0.5199], ["O", 0.5431, 0.8415, 0.8216], ["Zr", 0.7117, 0.4084, 0.8443], ["Zr", 0.046, 0.3711, 0.633], ["O", 0.6178, 0.2247, 0.7462], ["O", 0.9893, 0.0779, 0.938], ["O", 0.8951, 0.9656, 0.8802], ["O", 0.6074, 0.5855, 0.9717], ["Si", 0.8774, 0.7881, 0.5156], ["N", 0.1989, 0.8944, 0.5563], ["Si", 0.6859, 0.8397, 0.7381], ["N", 0.312, 0.1488, 0.569], ["O", 0.3787, 0.2271, 0.6406], ["O", 0.2142, 0.6749, 0.5755], ["Zr", 0.1282, 0.0353, 0.6977]]}, "structure_after_r2scan": {"lattice_angstrom": [[11.81, 0.0, 0.0], [0.0, 11.81, 0.0], [0.0, 0.0, 33.354]], "sites_fractional": [["In", 0.9656, 0.9727, 0.4471], ["In", 0.2598, 0.2576, 0.4442], ["In", 0.0143, 0.4854, 0.4407], ["In", 0.2301, 0.7363, 0.4352], ["In", 0.4767, 0.9509, 0.45], ["In", 0.7826, 0.2914, 0.456], ["In", 0.4793, 0.4978, 0.4348], ["In", 0.7413, 0.7257, 0.4372], ["P", 0.1281, 0.3609, 0.3952], ["P", 0.38, 0.1134, 0.4047], ["P", 0.1078, 0.8774, 0.3972], ["P", 0.3684, 0.6267, 0.3912], ["P", 0.6267, 0.3688, 0.4051], ["P", 0.8639, 0.1307, 0.4081], ["P", 0.6204, 0.8663, 0.3977], ["P", 0.8864, 0.617, 0.3967], ["In", 0.9924, 0.2404, 0.3552], ["In", 0.2481, 0.0002, 0.3562], ["In", 0.9971, 0.7487, 0.352], ["In", 0.2437, 0.4926, 0.3518], ["In", 0.4973, 0.2431, 0.3568], ["In", 0.7471, 0.9997, 0.3566], ["In", 0.5002, 0.7511, 0.3513], ["In", 0.7487, 0.4972, 0.3554], ["P", 0.125, 0.125, 0.3098], ["P", 0.375, 0.375, 0.3098], ["P", 0.125, 0.625, 0.3098], ["P", 0.375, 0.875, 0.3098], ["P", 0.625, 0.125, 0.3098], ["P", 0.875, 0.375, 0.3098], ["P", 0.625, 0.625, 0.3098], ["P", 0.875, 0.875, 0.3098], ["In", 0.0, 0.0, 0.2656], ["In", 0.25, 0.25, 0.2656], ["In", 0.0, 0.5, 0.2656], ["In", 0.25, 0.75, 0.2656], ["In", 0.5, 0.0, 0.2656], ["In", 0.75, 0.25, 0.2656], ["In", 0.5, 0.5, 0.2656], ["In", 0.75, 0.75, 0.2656], ["P", 0.125, 0.375, 0.2213], ["P", 0.375, 0.125, 0.2213], ["P", 0.125, 0.875, 0.2213], ["P", 0.375, 0.625, 0.2213], ["P", 0.625, 0.375, 0.2213], ["P", 0.875, 0.125, 0.2213], ["P", 0.625, 0.875, 0.2213], ["P", 0.875, 0.625, 0.2213], ["In", 0.0, 0.25, 0.177], ["In", 0.25, 0.0, 0.177], ["In", 0.0, 0.75, 0.177], ["In", 0.25, 0.5, 0.177], ["In", 0.5, 0.25, 0.177], ["In", 0.75, 0.0, 0.177], ["In", 0.5, 0.75, 0.177], ["In", 0.75, 0.5, 0.177], ["P", 0.125, 0.125, 0.1328], ["P", 0.375, 0.375, 0.1328], ["P", 0.125, 0.625, 0.1328], ["P", 0.375, 0.875, 0.1328], ["P", 0.625, 0.125, 0.1328], ["P", 0.875, 0.375, 0.1328], ["P", 0.625, 0.625, 0.1328], ["P", 0.875, 0.875, 0.1328], ["In", 0.991, 0.0094, 0.0863], ["In", 0.2491, 0.253, 0.0902], ["In", 0.9906, 0.5069, 0.0896], ["In", 0.2507, 0.7531, 0.087], ["In", 0.5026, 0.9966, 0.0871], ["In", 0.7603, 0.2414, 0.0862], ["In", 0.4992, 0.4999, 0.0882], ["In", 0.7478, 0.7551, 0.0884], ["P", 0.1263, 0.3883, 0.0493], ["P", 0.3869, 0.1436, 0.0476], ["P", 0.1249, 0.8873, 0.0449], ["P", 0.3794, 0.6265, 0.0415], ["P", 0.6323, 0.3759, 0.0473], ["P", 0.8915, 0.1398, 0.035], ["P", 0.6307, 0.8759, 0.042], ["P", 0.8743, 0.6325, 0.0422], ["In", 0.0741, 0.2867, 0.9856], ["In", 0.2555, 0.0248, 0.0076], ["In", 0.0147, 0.748, 0.0017], ["In", 0.2331, 0.5193, 0.0007], ["In", 0.5225, 0.2519, 0.999], ["In", 0.7466, 0.0219, 0.9954], ["In", 0.5311, 0.7226, 0.9987], ["In", 0.7488, 0.4984, 0.0009], ["Si", 0.3912, 0.1067, 0.5282], ["Si", 0.141, 0.0933, 0.7738], ["Zr", 0.3092, 0.2427, 0.9222], ["N", 0.1421, 0.1242, 0.8803], ["N", 0.195, 0.9407, 0.9164], ["O", 0.3591, 0.9132, 0.9777], ["Si", 0.1057, 0.8881, 0.5195], ["O", 0.2569, 0.8236, 0.7112], ["O", 0.9043, 0.6428, 0.5066], ["O", 0.6491, 0.7119, 0.7082], ["O", 0.415, 0.3381, 0.954], ["N", 0.6392, 0.541, 0.8115], ["O", 0.3028, 0.6458, 0.6707], ["Si", 0.9516, 0.7078, 0.6378], ["Si", 0.3888, 0.6329, 0.8813], ["O", 0.1147, 0.1502, 0.7291], ["Si", 0.4761, 0.1693, 0.7606], ["Si", 0.8263, 0.4288, 0.6987], ["O", 0.9638, 0.9694, 0.6823], ["Si", 0.1633, 0.7883, 0.5938], ["Si", 0.3091, 0.7815, 0.6683], ["N", 0.142, 0.7419, 0.7882], ["O", 0.4321, 0.2784, 0.788], ["Zr", 0.6757, 0.5637, 0.7547], ["O", 0.1732, 0.7992, 0.4904], ["O", 0.7152, 0.2512, 0.5233], ["Si", 0.6458, 0.0366, 0.6242], ["O", 0.3382, 0.4288, 0.4643], ["O", 0.6712, 0.226, 0.8643], ["N", 0.4717, 0.0578, 0.7965], ["Zr", 0.5418, 0.4575, 0.9261], ["O", 0.8128, 0.4895, 0.5499], ["O", 0.2103, 0.0641, 0.6465], ["Zr", 0.3907, 0.3864, 0.8351], ["Si", 0.6438, 0.868, 0.9247], ["O", 0.7757, 0.107, 0.9295], ["O", 0.5448, 0.0715, 0.6548], ["O", 0.764, 0.8069, 0.5411], ["O", 0.3749, 0.9846, 0.5071], ["Zr", 0.7284, 0.3166, 0.5822], ["O", 0.1048, 0.5544, 0.7401], ["O", 0.5846, 0.7033, 0.6183], ["O", 0.1673, 0.4671, 0.6727], ["O", 0.3375, 0.9992, 0.8574], ["Zr", 0.8764, 0.7811, 0.8992], ["Zr", 0.6159, 0.1595, 0.9148], ["Si", 0.8555, 0.7447, 0.7988], ["N", 0.2996, 0.471, 0.6099], ["N", 0.965, 0.4222, 0.6856], ["Si", 0.0397, 0.1863, 0.8487], ["O", 0.2647, 0.3774, 0.8811], ["O", 0.94, 0.8532, 0.8055], ["O", 0.1604, 0.5848, 0.8977], ["O", 0.7488, 0.5126, 0.6699], ["O", 0.7653, 0.9068, 0.7178], ["Si", 0.9105, 0.4945, 0.5868], ["O", 0.3615, 0.5422, 0.9207], ["Si", 0.9767, 0.4328, 0.8419], ["Si", 0.8527, 0.5001, 0.9192], ["Si", 0.1969, 0.5227, 0.5772], ["N", 0.8792, 0.4261, 0.4763], ["Si", 0.8844, 0.0679, 0.9041], ["N", 0.189, 0.4027, 0.9534], ["N", 0.8313, 0.8549, 0.4737], ["O", 0.3425, 0.631, 0.5028], ["Zr", 0.7121, 0.6668, 0.6528], ["O", 0.53, 0.8111, 0.9443], ["O", 0.3515, 0.8573, 0.7807], ["O", 0.9211, 0.1647, 0.8719], ["O", 0.9336, 0.6597, 0.7725], ["Si", 0.3671, 0.1103, 0.8269], ["O", 0.3445, 0.2143, 0.501], ["Si", 0.0646, 0.8211, 0.8235], ["O", 0.8178, 0.4838, 0.7429], ["Si", 0.4623, 0.1602, 0.6772], ["O", 0.5573, 0.8892, 0.7484], ["Si", 0.6606, 0.1288, 0.5399], ["Zr", 0.6359, 0.7011, 0.8401], ["O", 0.4309, 0.8267, 0.6525], ["O", 0.9548, 0.4702, 0.8884], ["O", 0.5806, 0.9786, 0.9056], ["O", 0.8533, 0.4017, 0.825], ["O", 0.5914, 0.3979, 0.5985], ["O", 0.376, 0.2121, 0.8595], ["Si", 0.0577, 0.5268, 0.6961], ["N", 0.7244, 0.7524, 0.7791], ["O", 0.1391, 0.9312, 0.8335], ["O", 0.7276, 0.4716, 0.8979], ["O", 0.5933, 0.8761, 0.4911], ["O", 0.8517, 0.6333, 0.9296], ["Si", 0.2615, 0.1518, 0.6149], ["O", 0.0313, 0.7727, 0.6073], ["N", 0.2205, 0.4528, 0.5333], ["O", 0.0692, 0.0011, 0.4958], ["Si", 0.2312, 0.4778, 0.9128], ["O", 0.6031, 0.1083, 0.9785], ["O", 0.7353, 0.0299, 0.5192], ["O", 0.0581, 0.3206, 0.8431], ["N", 0.8805, 0.363, 0.6079], ["O", 0.5256, 0.6387, 0.8843], ["Zr", 0.4034, 0.9334, 0.9237], ["Si", 0.816, 0.5347, 0.5008], ["Zr", 0.4475, 0.3742, 0.6275], ["O", 0.9885, 0.8285, 0.5344], ["O", 0.2521, 0.1302, 0.7999], ["N", 0.5204, 0.4011, 0.8695], ["O", 0.0423, 0.7617, 0.8672], ["O", 0.6968, 0.7887, 0.8903], ["N", 0.0564, 0.4853, 0.591], ["N", 0.6787, 0.1443, 0.5905], ["Si", 0.292, 0.5164, 0.6583], ["O", 0.3283, 0.7543, 0.8951], ["Si", 0.8369, 0.9187, 0.676], ["N", 0.4028, 0.1345, 0.7196], ["Si", 0.0631, 0.6178, 0.7807], ["Si", 0.4787, 0.9104, 0.7885], ["O", 0.377, 0.8132, 0.4593], ["N", 0.1518, 0.9598, 0.7551], ["Zr", 0.1555, 0.7431, 0.9189], ["O", 0.757, 0.3083, 0.6979], ["Si", 0.506, 0.8148, 0.6103], ["O", 0.7513, 0.8816, 0.9543], ["Si", 0.2645, 0.5233, 0.4915], ["O", 0.4028, 0.4538, 0.6764], ["O", 0.1607, 0.5721, 0.4626], ["O", 0.5909, 0.4327, 0.7305], ["Si", 0.1191, 0.0648, 0.929], ["Si", 0.6263, 0.3099, 0.7145], ["O", 0.7618, 0.0026, 0.6475], ["N", 0.1855, 0.1483, 0.9634], ["O", 0.0251, 0.6441, 0.6728], ["O", 0.5907, 0.9237, 0.6034], ["N", 0.8431, 0.7844, 0.6562], ["O", 0.8745, 0.6115, 0.6119], ["O", 0.1625, 0.6722, 0.9754], ["O", 0.529, 0.1233, 0.5284], ["Si", 0.2029, 0.9943, 0.8689], ["O", 0.864, 0.4287, 0.9607], ["O", 0.5451, 0.279, 0.6744], ["Zr", 0.2084, 0.273, 0.5366], ["O", 0.0521, 0.527, 0.8171], ["O", 0.2167, 0.8247, 0.6368], ["O", 0.7034, 0.5896, 0.4805], ["O", 0.4292, 0.7981, 0.5714], ["O", 0.0391, 0.127, 0.8047], ["O", 0.3524, 0.563, 0.8416], ["O", 0.6208, 0.3138, 0.9447], ["O", 0.0025, 0.802, 0.9426], ["O", 0.158, 0.2468, 0.6051], ["O", 0.4158, 0.1097, 0.9283], ["O", 0.8259, 0.6966, 0.8437], ["O", 0.1286, 0.2544, 0.4884], ["Si", 0.7174, 0.8979, 0.5066], ["Si", 0.2285, 0.8406, 0.7605], ["Zr", 0.3367, 0.8044, 0.5204], ["O", 0.531, 0.83, 0.8236], ["Zr", 0.6922, 0.3881, 0.846], ["Zr", 0.0392, 0.3545, 0.6326], ["O", 0.6068, 0.2094, 0.7467], ["O", 0.9854, 0.0611, 0.9386], ["O", 0.876, 0.9464, 0.8836], ["O", 0.6023, 0.5706, 0.9726], ["Si", 0.8789, 0.7758, 0.5153], ["N", 0.1968, 0.8822, 0.5584], ["Si", 0.6742, 0.8232, 0.7387], ["N", 0.3129, 0.1389, 0.5688], ["O", 0.3716, 0.2137, 0.6405], ["O", 0.2061, 0.6614, 0.5785], ["Zr", 0.1232, 0.0115, 0.6962]]}, "definitions": "The barrier for holes is the channel's valence edge less the insulator's, and that for electrons is the insulator's conduction edge less the channel's. By our own rule, the glass's valence edge passes over one filled level for every 20 anions, which in oxides usually puts it 0.2 to 0.7 eV under the highest, and with nitrogen can put it further. Its conduction edge passes over up to as many empty levels that are spread over fewer than ten atoms.", "run_times": ["r²SCAN and HSE06 on the channel's crystal in our DFT code (8 atoms): 28 s on 16 vCPUs (AMD EPYC).", "melt, quench and vibrations of the glass with PET-MAD, 6 runs (113 atoms): 938 to 1,040 s each on 4 vCPUs (Intel Xeon).", "r²SCAN relaxation of the glass in our DFT code, 6 runs (113 atoms): 189 to 367 s each on 16 vCPUs (AMD EPYC).", "levels of the glass in our DFT code, once with HSE06 and twice with dielectric-dependent PBE0, 6 runs (113 atoms): 261 to 456 s each on 16 vCPUs (AMD EPYC, Intel Xeon).", "melt and quench of the insulator on the channel with PET-MAD, 10 runs (257 atoms): 576 to 1,178 s each on 16 vCPUs (AMD EPYC, Intel Xeon).", "r²SCAN relaxation of the stack in our DFT code, 10 runs (257 atoms): 259 to 619 s each on 16 vCPUs (AMD EPYC, Intel Xeon)."]}